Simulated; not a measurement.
{"formula": "LaPtAuSn2", "space_group": "P2_1/m", "property": "relaxed structure and formation energy", "method": {"name": "r²SCAN", "program": "dft", "known_error": "On alloys and other crystals with few anions or none in our tests, it missed measured formation enthalpies by 0.05 eV per atom and volumes by 1.5% on average. Its competing phases and elements may have used any of our builds. Put on one zero, their energies agreed within 0.13 meV per atom in nine of ten, but about one magnetic run in fifty ended in another state."}, "notes": ["A learned potential took the relaxation's first steps, and DFT finished it. No distortion of lower symmetry was looked for, except any that an order of spins or orbitals brings, so the crystal may be unstable against one.", "The values with spin–orbit coupling rest on a further run, with no atom moved. All the others leave it out.", "The hull is built from a list of measured and predicted phases of these elements, in the same method. Most of those were relaxed by a learned potential and then loosely by DFT, which in a few left the potential's cell as it was.", "In our tests the cohesive energies of 22 transition metals missed by 0.4 eV per atom on average, and a compound carries its elements' errors in proportion.", "The states at the Fermi level are averaged over about 0.1 eV.", "A label such as Sn1 counts that element's sites, in the structure's order.", "The formation energy is relative to double hcp La, fcc Pt, fcc Au and grey Sn.", "Our list of phases has no other structure of this formula, so none was compared.", "r²SCAN puts grey tin, the reference for Sn, about 0.1 eV per atom too far below white tin, the metal (against the real difference in Mehl et al., arXiv:2010.07168). So a metal's formation energy can be about 0.1 eV too high for each Sn atom, as our fit to measured intermetallics also finds, with a wide scatter. That changes its energy above the hull only where elemental Sn is a competing phase."], "structure": {"cell": {"a": 4.667, "b": 4.652, "c": 10.795, "beta": 90.69}, "sites": [["La", "2e", 0.2389, 0.25, 0.2479], ["Pt", "2e", 0.2509, 0.25, 0.6212], ["Au", "2e", 0.78, 0.25, 0.0006], ["Sn", "2e", 0.278, 0.25, 0.8626], ["Sn", "2e", 0.7482, 0.25, 0.5003]], "relaxed_in": "r²SCAN", "before_relaxation": {"source": "a calculated one from the Open Quantum Materials Database", "space_group": "P2_1/m", "cell": {"a": 4.711, "b": 4.675, "c": 10.759, "beta": 90.89}, "sites": [["La", "2e", 0.2337, 0.25, 0.2496], ["Pt", "2e", 0.2493, 0.25, 0.6214], ["Au", "2e", 0.7891, 0.25, 0.0012], ["Sn", "2e", 0.2898, 0.25, 0.8631], ["Sn", "2e", 0.7465, 0.25, 0.5008]]}}, "values": {"formation_energy_eV_per_atom": -0.873, "energy_above_hull_meV_per_atom": 0, "cohesive_energy_eV_per_atom": 4.78, "band_gap_eV": 0.0, "states_at_fermi_level_per_eV_per_atom": 0.34, "unenhanced_sommerfeld_coefficient_mJ_per_K2_per_mol_of_atoms": 0.81, "density_g_per_cm3": 10.89, "volume_Å3_per_atom": 23.43, "magnetic_order": "none", "formation_energy_with_spin_orbit_eV_per_atom": -0.867, "band_gap_with_spin_orbit_eV": 0.0, "states_at_fermi_level_with_spin_orbit_per_eV_per_atom": 0.35, "dimensions_of_bonding": 3, "is_polar": false, "nearest_neighbours_Å": {"Pt–Sn": 2.61, "Au–Sn": 2.76, "La–Au": 3.4}, "neighbours": {"La": "4 Au (1 at 3.40, 2 at 3.55 and 1 at 3.70 Å), 8 Sn at 3.46 to 3.59 Å and 4 Pt (2 at 3.56 and 2 at 3.60 Å) [1 more Sn at 4.17 Å]", "Pt": "5 Sn (1 at 2.61, 3 at 2.67 and 1 at 2.68 Å) and 4 La (2 at 3.56 and 2 at 3.60 Å)", "Au": "4 Sn (1 at 2.76, 2 at 2.77 and 1 at 2.78 Å), 2 Au at 3.10 Å and 4 La (1 at 3.40, 2 at 3.55 and 1 at 3.70 Å) [2 more Au at 3.50 Å]", "Sn1": "1 Pt at 2.61 Å, 4 Au (1 at 2.76, 2 at 2.77 and 1 at 2.78 Å) and 4 La (2 at 3.46 and 2 at 3.55 Å) [1 more La at 4.17 Å]", "Sn2": "4 Pt (3 at 2.67 and 1 at 2.68 Å), 4 Sn (2 at 3.28 and 2 at 3.31 Å) and 4 La (3 at 3.58 and 1 at 3.59 Å)"}, "lowest_mixture_of_other_formulas": [{"formula": "La3Pt4Sn6", "space_group": "P2_1/m", "share_of_atoms": 0.51, "formation_energy_eV_per_atom": -0.992, "structure_is_by_analogy": true}, {"formula": "LaAu2Sn2", "space_group": "P2_1/m", "share_of_atoms": 0.304, "formation_energy_eV_per_atom": -0.669, "structure_is_from": "our own calculations"}, {"formula": "La14Au51", "space_group": "P-6", "share_of_atoms": 0.1, "formation_energy_eV_per_atom": -0.712, "structure_is_from": "the Materials Project"}, {"formula": "PtSn", "space_group": "P6_3/mmc", "share_of_atoms": 0.086, "formation_energy_eV_per_atom": -0.607, "structure_is_from": "the Materials Project"}], "energy_above_that_mixture_meV_per_atom": -40}, "notes_on_the_results": {"notes": ["The relaxed crystal is itself among the listed phases, one from OQMD.", "No lower state came from starting with parallel or opposed spins."]}, "run_times": {"relaxation_and_ground_state": ["The learned potential PET-MAD, first guess at the structure, which DFT may not use (10 atoms): 12 s on 4 vCPUs (AMD EPYC).", "r²SCAN single point, 4 runs (10 atoms): from 9 s (40 k-points, spin-polarised) to 23 s (144 k-points, light settings) on 4 vCPUs, summing to 65 s.", "r²SCAN single point, 6 runs: from 9 s (10 atoms, 144 k-points, spin-polarised, light settings) to 23 s (20 atoms, 72 k-points, spin-polarised, light settings) on 16 vCPUs, summing to 1.7 min.", "r²SCAN single point, 2 runs (20 atoms, 72 k-points, spin-polarised, light settings): 3 s each on one H100 GPU.", "r²SCAN relaxation (10 atoms, 168 k-points, 5 steps): 30 s on 4 vCPUs (AMD EPYC 9R45).", "r²SCAN relaxation (10 atoms, 384 k-points, 5 steps): 20 s on 16 vCPUs (AMD EPYC).", "r²SCAN single point with band energies (10 atoms, 196 k-points, bands at 265 k-points): 12 s on 16 vCPUs (AMD EPYC).", "r²SCAN single point with density of states (10 atoms, 96 k-points, 768-point k-mesh for the density of states): 17 s on 16 vCPUs (AMD EPYC).", "r²SCAN+SOC single point with density of states (10 atoms, 96 k-points, 768-point k-mesh for the density of states): 69 s on 16 vCPUs (Intel Xeon).", "Together these used 66 vCPU-minutes and 7 s of an H100."]}}